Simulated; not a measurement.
{"formula": "RbRh2BiSb", "space_group": "I4mm", "property": "relaxed structure and formation energy", "method": {"name": "r²SCAN+rVV10", "program": "our DFT code"}, "notes": ["A learned potential took the relaxation's first steps, and DFT finished it. No distortion of lower symmetry was looked for, except any that an order of spins or orbitals brings, so the crystal may be unstable against one.", "The values with spin–orbit coupling rest on a further run, with no atom moved. All the others leave it out. In our tests on six compounds, our DFT code and VASP differed by 0.01 eV per atom on average in the coupling's effect on the formation energy.", "The hull is built from a list of measured and predicted phases of these elements, in the same method. Most of those were relaxed by a learned potential and then loosely by DFT, which in a few left the potential's cell as it was.", "In our tests the cohesive energies of 22 transition metals missed by 0.4 eV per atom on average, and a compound carries its elements' errors in proportion.", "Without spin–orbit coupling, which lowers free atoms of Tl, Pb, Bi and Po, the cohesive energy is too high.", "The states at the Fermi level are averaged over about 0.1 eV.", "The formation energy is relative to bcc Rb, fcc Rh, rhombohedral Bi and rhombohedral Sb.", "Our list of phases has no other structure of this formula, so none was compared."], "values": {"formation_energy_eV_per_atom": -0.415, "energy_above_hull_meV_per_atom": 9, "cohesive_energy_eV_per_atom": 3.98, "band_gap_eV": 0.0, "states_at_fermi_level_per_eV_per_atom": 0.34, "unenhanced_sommerfeld_coefficient_mJ_per_K2_per_mol_of_atoms": 0.8, "density_g_per_cm3": 7.83, "volume_Å3_per_atom": 26.4, "magnetic_order": "none", "formation_energy_with_spin_orbit_eV_per_atom": -0.397, "band_gap_with_spin_orbit_eV": 0.0, "states_at_fermi_level_with_spin_orbit_per_eV_per_atom": 0.35, "dimensions_of_bonding": 3, "is_polar": true, "nearest_neighbours_Å": {"Rh–Sb": 2.57, "Rh–Bi": 2.66, "Rb–Sb": 3.65}, "neighbours": {"Rb": "4 Sb at 3.65 Å, 4 Bi at 3.73 Å, 4 Rh at 4.17 Å and 4 Rb at 4.20 Å", "Rh": "2 Sb at 2.57 Å, 2 Bi at 2.66 Å and 4 Rh at 2.97 Å", "Bi": "4 Rh at 2.66 Å and 4 Rb at 3.73 Å", "Sb": "4 Rh at 2.57 Å and 4 Rb at 3.65 Å"}, "lowest_mixture_of_other_formulas": [{"formula": "Rh2Sb", "space_group": "Pnma", "share_of_atoms": 0.6, "formation_energy_eV_per_atom": -0.384, "structure_is_from": "the Materials Project"}, {"formula": "RbBi", "space_group": "P2_1/c", "share_of_atoms": 0.4, "formation_energy_eV_per_atom": -0.483, "structure_is_from": "the Materials Project"}], "energy_above_that_mixture_meV_per_atom": 9}, "structure": {"cell": {"a": 4.196, "c": 14.993}, "sites": [["Rb", "2a", 0, 0, 0], ["Rh", "4b", 0, 0.5, 0.2401], ["Bi", "2a", 0, 0, 0.3495], ["Sb", "2a", 0, 0, 0.6416]], "relaxed_in": "r²SCAN+rVV10", "before_relaxation": {"source": "a calculated one from the Open Quantum Materials Database", "space_group": "I4mm", "cell": {"a": 4.254, "c": 15.236}, "sites": [["Rb", "2a", 0, 0, 0], ["Rh", "4b", 0, 0.5, 0.2413], ["Bi", "2a", 0, 0, 0.3509], ["Sb", "2a", 0, 0, 0.6444]]}}, "notes_on_the_results": {"notes": ["The relaxed crystal is itself among the listed phases, one from OQMD.", "No lower state came from starting with parallel spins."], "on_the_method": {"known_error": "On compounds with a large volume per atom in our tests, it missed measured formation enthalpies by 0.06 eV per atom and volumes by 1.7% on average. Its competing phases and elements may have used any of our builds. Put on one zero, their energies agreed within 0.13 meV per atom in nine of ten, but about one magnetic run in fifty ended in another state."}}, "run_times": {"relaxation_and_ground_state": ["The learned potential PET-MAD, first guess at the structure, which DFT may not use (5 atoms): 11 s on 4 vCPUs (AMD EPYC).", "Our DFT code, r²SCAN+rVV10 single point, 5 runs (5 atoms): from 9 s (243 k-points, light settings) to 24 s (800 k-points) on 4 vCPUs (Intel Xeon), summing to 79 s.", "Our DFT code, r²SCAN+rVV10 relaxation (5 atoms, 400 k-points, 6 steps): 32 s on 4 vCPUs (Intel Xeon).", "Our DFT code, r²SCAN+rVV10 single point with band energies (5 atoms, 400 k-points, bands at 172 k-points): 40 s on 4 vCPUs (Intel Xeon).", "Our DFT code, r²SCAN+rVV10 single point with density of states (5 atoms, 147 k-points, 1,176-point k-mesh for the density of states): 27 s on 4 vCPUs (Intel Xeon).", "Our DFT code, r²SCAN+rVV10+SOC single point with density of states (5 atoms, 147 k-points, 1,176-point k-mesh for the density of states): 19 s on 16 vCPUs (Intel Xeon).", "Together these used 18 vCPU-minutes."]}}